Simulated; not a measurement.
{"material": "amorphous Si₃₈Ge₂₂Te₄₀", "family": "selector and phase-change alloys", "design": {"base": "Te", "second": "Si", "second_percent": 38, "third": "Ge", "third_percent": 22, "fourth": null, "fourth_percent": 0}, "nominal_atomic_percent": {"Ge": 22.0, "Si": 38.0, "Te": 40.0}, "method": "One cell of this glass, which learned potentials quenched from the melt and DFT then relaxed. One cell's values scatter about the glass's. The melts were cooled under a load, which was chosen to bring six trial glasses near their measured densities. So fast a quench leaves more disorder than a real glass has, and the composition may really crystallise or unmix. VASP then calculated the cells in r²SCAN+rVV10 at one k-point, without spin. A cell counts as relaxed if no force is over 0.15 eV/Å. A learned potential proposes how the ions follow a strain or a field, and directions in which it slides are pinned. That can leave one cell's modulus a fifth too high. The moduli are Voigt's averages, an upper bound. Neighbours are counted within 0.4 Å of the sum of their covalent radii but not across four-membered rings, and their means are over the atoms. The mean bond length averages each kind of bond's median. The formation energy is from the elements' crystals and molecules, whose runs had their own cutoff and k-meshes, with no correction. The electrons' responses are plain r²SCAN's. The spectrum is of independent electrons on a finer mesh, with the empty bands raised by HSE06's shift. Tauc's line is fitted where α is 100,000 to 400,000 per cm. The index is at 1550 nm, from that spectrum alone. The index leaves out the defects' absorption, below the Tauc gap or under 0.25 eV in r²SCAN. A nearly gapless cell's index can be a fifth from the others'.", "check_against_measurements": {"summary": "Against measurements on chalcogenide films and glasses, this method's mean error, and its root-mean-square error in a change, were: density 3% low and 4% (32 cases, and 1 with no value); Young's modulus 14% low and 20% (32 cases); index 7% high and 11% (18 cases); dielectric constant κ 4% high and 24% (8 cases, and 2 with no value); Tauc gap 22% low and 29% (27 cases). Over amorphous materials of all sorts, they were 1% high and 2% for 50 bond lengths, and 1% high and 13% for 53 coordination numbers. Between like materials the Tauc gap did no better than predicting no change. There were too few cases to judge dielectric constant κ. No formation energy or thermal conductivity was compared.", "properties": {"density": {"bar": "met", "least_change_taken_as_resolved": "10%"}, "Young's modulus": {"bar": "missed, with an error in a change of 20%, against a bar of 13% and 44% for predicting no change", "least_change_taken_as_resolved": "22%"}, "refractive index": {"bar": "missed, with an error in a change of 11%, against a bar of 3.5% and 22% for predicting no change", "least_change_taken_as_resolved": "13%"}, "mean bond length": {"bar": "missed, with an error in a change of 2.7% among films, against a bar of 2% and 22% for predicting no change", "least_change_taken_as_resolved": "4%"}, "mean coordination number": {"bar": "missed, with an error in a change of 13% (15% among films), against a bar of 10% and 69% for predicting no change", "least_change_taken_as_resolved": "17%"}}, "failed": {"Tauc gap, between like materials": "an error in a change of 29%, against a bar of 9% and 24% for predicting no change"}}, "atoms_in_the_cell": {"Ge": 22, "Si": 38, "Te": 40}, "density_g_per_cm3": 4.504, "youngs_modulus_gpa": 43.598, "mean_coordination": 3.16, "mean_bond_length_angstrom": 2.493, "formation_energy_ev_per_atom": 0.089, "static_dielectric_constant": 17.389, "refractive_index": 3.947, "tauc_gap_ev": 0.826, "bulk_modulus_gpa": 29.895, "shear_modulus_gpa": 17.343, "electronic_dielectric_constant": 13.003, "hse06_gap_between_levels_at_gamma_ev": 0.799, "failures": [], "structure_from_the_learned_potential": {"cubic_cell_side_angstrom": 14.173, "positions_angstrom": {"Ge": [[0.918, 7.907, 8.715], [3.487, 4.462, 12.934], [11.703, 12.215, 4.391], [12.287, 5.784, 13.435], [7.353, 0.322, 13.638], [2.565, 4.034, 4.731], [1.156, 1.009, 5.101], [10.501, 12.509, 6.564], [1.785, 5.63, 8.375], [8.306, 1.156, 5.74], [5.048, 8.236, 0.133], [9.556, 1.097, 9.236], [7.41, 6.818, 3.23], [10.062, 6.129, 12.386], [7.615, 12.851, 2.796], [0.76, 3.352, 8.378], [7.331, 11.499, 10.428], [2.179, 6.093, 6.007], [1.187, 10.149, 0.054], [13.036, 0.738, 6.173], [7.125, 11.221, 1.022], [4.435, 10.184, 7.784]], "Si": [[4.406, 6.977, 5.838], [0.253, 1.719, 0.046], [5.243, 11.679, 11.72], [5.091, 6.501, 3.694], [8.387, 5.752, 14.043], [6.824, 12.221, 5.035], [8.514, 8.9, 3.757], [10.588, 9.143, 0.404], [2.929, 9.194, 9.384], [8.734, 2.248, 13.068], [9.779, 4.979, 1.551], [11.388, 13.189, 0.856], [8.23, 13.185, 6.659], [3.686, 6.999, 12.714], [14.053, 1.894, 10.224], [1.685, 7.844, 13.602], [10.022, 13.232, 2.825], [9.895, 2.664, 11.056], [6.596, 9.84, 8.868], [11.428, 8.691, 6.872], [1.007, 2.775, 3.39], [4.867, 9.234, 5.643], [12.942, 3.449, 13.496], [12.175, 10.939, 0.539], [12.144, 2.274, 11.611], [4.813, 13.363, 5.556], [11.186, 13.544, 8.631], [3.869, 7.863, 2.23], [4.181, 7.536, 10.49], [10.281, 10.492, 7.751], [8.259, 9.363, 7.332], [8.499, 9.343, 1.458], [7.118, 9.908, 5.335], [14.109, 6.886, 12.365], [7.237, 7.483, 0.871], [4.035, 5.574, 9.218], [13.825, 8.677, 6.796], [5.132, 10.663, 13.9]], "Te": [[6.83, 3.891, 13.521], [1.768, 6.567, 1.611], [13.887, 10.139, 2.231], [4.736, 4.094, 3.261], [2.784, 13.4, 4.023], [0.925, 4.596, 11.878], [3.075, 11.862, 0.617], [10.074, 8.723, 12.142], [11.307, 14.158, 12.522], [13.646, 14.121, 1.692], [9.185, 2.907, 7.4], [10.193, 1.328, 3.945], [10.633, 2.694, 0.693], [13.161, 8.09, 10.386], [10.789, 11.47, 10.031], [9.495, 4.994, 10.134], [5.754, 1.543, 5.324], [3.457, 9.951, 3.657], [2.748, 11.132, 11.027], [13.061, 3.906, 2.882], [4.431, 3.528, 10.527], [11.652, 6.895, 1.581], [13.731, 13.961, 8.725], [1.349, 0.872, 12.044], [9.416, 7.097, 7.147], [2.786, 2.285, 6.852], [0.012, 11.048, 6.482], [6.602, 8.177, 10.765], [3.998, 12.765, 7.889], [8.69, 12.273, 13.425], [5.183, 0.047, 12.169], [7.23, 13.893, 8.968], [13.013, 3.386, 6.686], [5.761, 5.509, 7.356], [8.69, 4.599, 3.731], [11.004, 9.427, 4.377], [6.484, 0.818, 1.887], [0.118, 7.129, 4.87], [2.345, 2.334, 1.276], [13.597, 11.203, 12.657]]}}, "structure_relaxed_by_dft": {"cubic_cell_side_angstrom": 14.202, "positions_angstrom": {"Ge": [[0.868, 7.992, 8.683], [3.533, 4.572, 13.015], [12.166, 12.824, 4.83], [12.301, 5.78, 13.414], [7.467, 0.299, 13.648], [2.57, 4.054, 4.701], [1.269, 0.988, 5.159], [10.537, 12.588, 6.687], [1.757, 5.69, 8.332], [8.296, 1.158, 5.753], [5.042, 8.268, 0.11], [9.552, 1.126, 9.29], [7.396, 6.799, 3.185], [10.068, 6.136, 12.381], [7.731, 12.843, 2.848], [0.719, 3.393, 8.363], [7.372, 11.519, 10.519], [2.15, 6.124, 5.951], [1.206, 10.176, 0.074], [13.257, 0.633, 6.242], [7.202, 11.264, 1.0], [4.423, 10.228, 7.815]], "Si": [[4.395, 7.01, 5.827], [0.233, 1.692, 0.006], [5.243, 11.663, 11.724], [5.084, 6.524, 3.683], [8.384, 5.737, 14.022], [6.841, 12.19, 5.045], [8.474, 8.867, 3.777], [10.586, 9.127, 0.464], [2.884, 9.262, 9.395], [8.847, 2.22, 13.054], [9.788, 4.992, 1.511], [11.336, 13.164, 0.935], [8.239, 13.21, 6.672], [3.657, 7.062, 12.702], [14.075, 1.887, 10.2], [1.676, 7.884, 13.624], [10.18, 13.166, 3.005], [9.948, 2.73, 11.046], [6.577, 9.909, 8.928], [11.359, 8.697, 6.775], [1.036, 2.704, 3.405], [4.855, 9.265, 5.674], [12.94, 3.439, 13.554], [12.174, 10.941, 0.603], [12.183, 2.336, 11.591], [4.842, 13.333, 5.561], [11.186, 13.583, 8.794], [3.885, 7.895, 2.212], [4.133, 7.592, 10.482], [10.289, 10.503, 7.74], [8.233, 9.419, 7.374], [8.476, 9.313, 1.47], [7.108, 9.892, 5.366], [14.148, 6.892, 12.371], [7.221, 7.461, 0.824], [3.99, 5.612, 9.238], [13.726, 8.712, 6.766], [5.17, 10.692, 13.911]], "Te": [[6.895, 3.818, 13.541], [1.788, 6.578, 1.6], [13.938, 10.158, 2.266], [4.728, 4.114, 3.225], [2.846, 13.433, 4.004], [0.99, 4.631, 11.909], [3.095, 11.929, 0.556], [10.069, 8.732, 12.208], [11.392, 0.055, 12.424], [13.707, 14.075, 1.6], [9.02, 2.929, 7.456], [10.256, 1.323, 4.019], [10.666, 2.673, 0.702], [13.129, 8.026, 10.382], [10.856, 11.42, 10.063], [9.425, 5.034, 10.132], [5.752, 1.489, 5.212], [3.486, 9.984, 3.65], [2.691, 11.201, 11.036], [13.178, 3.903, 2.871], [4.474, 3.608, 10.594], [11.692, 6.921, 1.549], [13.777, 13.907, 8.799], [1.35, 0.859, 12.04], [9.365, 7.131, 7.191], [2.802, 2.35, 6.888], [14.109, 11.142, 6.339], [6.58, 8.157, 10.746], [4.02, 12.826, 7.92], [8.82, 12.295, 13.405], [5.2, 0.004, 12.28], [7.241, 13.884, 8.997], [12.914, 3.243, 6.746], [5.708, 5.506, 7.363], [8.705, 4.597, 3.701], [10.924, 9.339, 4.285], [6.671, 0.838, 1.902], [14.193, 7.085, 4.909], [2.327, 2.256, 1.259], [13.588, 11.193, 12.717]]}}, "run_times": ["melt and quench on a learned NEP in LAMMPS, and an anneal on PET-MAD-S 1.6, 6 runs (100 atoms): 1,336 to 1,446 s each on 4 vCPUs (AMD EPYC).", "r²SCAN+rVV10 relaxation in VASP, 6 runs (100 atoms): 298 to 887 s each on 16 vCPUs (AMD EPYC, Intel Xeon).", "r²SCAN response to a field in VASP, 3 runs (100 atoms): 2,886 to 3,622 s each on 16 vCPUs (AMD EPYC).", "r²SCAN+rVV10 force constants in VASP, 3 runs (100 atoms): 566 to 714 s each on 16 vCPUs (AMD EPYC).", "r²SCAN+rVV10 elastic constants in VASP, 6 runs (100 atoms): 885 to 3,074 s each on 16 vCPUs (AMD EPYC).", "HSE06 levels in VASP, 4 runs (100 atoms): 113 to 251 s each on 16 vCPUs (AMD EPYC, Intel Xeon).", "r²SCAN optical spectrum in VASP, 4 runs (100 atoms): 506 to 702 s each on 16 vCPUs (AMD EPYC).", "r²SCAN response to a field in VASP, with no result: 52 s on 16 vCPUs (Intel Xeon)."]}